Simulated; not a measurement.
{"formula": "Sc2CoSi", "space_group": "Amm2", "property": "magnetic ordering temperature, exchange couplings and magnons", "method": {"name": "r²SCAN linear response, with a classical Monte Carlo", "program": "The DFT code and UppASD 6.0.2"}, "notes": ["The spins are turned slightly, with all the electrons free to relax, and the energy is mapped on E = −Σ J e·e over pairs of unit vectors, so a positive J favours parallel spins.", "The Curie–Weiss temperature is much rougher than an ordering temperature, and can have the wrong sign where couplings compete.", "A coupling's neighbours are the number of such pairs that an atom of its first site has, on average.", "An element's sites are numbered as they come in the structure.", "The remaining notes are on the crystal's structure and ground state.", "r²SCAN puts the magnetic metals Cr, Fe and Co too low in energy beside many of their compounds, so one that has been made can seem unstable, most of all where that element is among its competing phases.", "r²SCAN can give a metal moments that are too large, or that the real one lacks, and can choose the wrong order."], "caution": "Some of these results are doubtful; see the notes after them.", "structure": {"cell": {"a": 4.012, "b": 3.426, "c": 10.127}, "sites": [["Sc", "2a", 0, 0, 0], ["Sc", "2b", 0.5, 0, 0.2912], ["Co", "2a", 0, 0, 0.7111], ["Si", "2b", 0.5, 0, 0.578]], "relaxed_in": "r²SCAN", "starting_structure": "a calculated one from the Alexandria database"}, "values": {"neel_temperature_K": 309, "mean_field_temperature_K": 438, "curie_weiss_temperature_K": 325, "model_keeps_the_order": true, "magnon_bandwidth_meV": 537, "fastest_magnon_speed_km_per_s": 76, "slowest_magnon_speed_km_per_s": 29, "mean_spins_with_what_they_induce_μB": {"Co": 0.65}, "chief_couplings": [{"pair": "Co–Co", "distance_Å": 3.43, "neighbours": 2, "spins": "parallel", "J_meV": 29.5}, {"pair": "Co–Co", "distance_Å": 4.01, "neighbours": 2, "spins": "parallel", "J_meV": 7.1}, {"pair": "Co–Co", "distance_Å": 5.28, "neighbours": 4, "spins": "parallel", "J_meV": 4.2}, {"pair": "Co–Co", "distance_Å": 5.35, "neighbours": 4, "spins": "opposed", "J_meV": -0.7}, {"pair": "Co–Co", "distance_Å": 6.85, "neighbours": 2, "spins": "parallel", "J_meV": 3.9}, {"pair": "Co–Co", "distance_Å": 8.26, "neighbours": 8, "spins": "opposed", "J_meV": -0.9}, {"pair": "Co–Co", "distance_Å": 10.28, "neighbours": 2, "spins": "parallel", "J_meV": 3.5}]}, "ground_state": {"method": "r²SCAN", "program": "dft", "energy_above_hull_meV_per_atom": 110, "magnetic_order": "antiferromagnetic"}, "notes_on_the_results": {"notes": ["In this calculation it is a metal. The moment on Sc2 (0.31 μB) counts as induced, and not as a spin. Induced moments are by Hirshfeld's partitioning.", "All of one atom's couplings add up to: Co +113 meV. In such a sum each counts as positive where it favours this order. The model fades them out between 12 and 24 Å, and each sum is of the faded ones, though the chief couplings are given whole. In the model, parallel spins lie 15 meV per spin above this order, with the structure held.", "In the model this order is stable against every small turn, so no spiral, canting or other order lies lower.", "Moments this small change their size as they turn, which the model leaves out, so the temperatures may be wrong by a factor of two or more.", "The magnons are from linear spin-wave theory without anisotropy. The higher magnons would be broadened by the electrons' spin flips. The model holds these small moments at a fixed size, so its magnons may be far off.", "The response is on a k-mesh of 648 points, with a smearing of 0.1 eV.", "A metal's distant couplings converge slowly. In our test on 142 metals of up to 16 atoms, by the force theorem, a k-mesh 1.5 times as fine, with the couplings faded out by 36 Å, changed the mean-field temperature by a median 1%. It changed those stiffnesses and magnon speeds that we would give as values by a median 3%, and one in ten by over 14%, and it reversed the order's stability against small turns in 9 of the metals."]}, "run_times": {"this_property": ["r²SCAN single point (8 atoms, 100 k-points, spin-polarised, light settings): 15 s on 4 vCPUs (Intel Xeon).", "r²SCAN single point with exchange couplings (8 atoms, 648 k-points, spin-polarised): 7.8 min on 16 vCPUs (Intel Xeon).", "UppASD, classical Heisenberg Monte Carlo temperature scan with the model's ground state and spin waves (2 spins and 832 couplings per cell, supercells of some thousands of spins): 6.6 min on 2 vCPUs (AMD EPYC).", "Together these used 2.3 vCPU-hours."]}}